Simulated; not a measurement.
{"formula": "Be2PN3", "space_group": "Cmc2_1", "property": "point defect", "of": {"defect": "S on N's site", "site": ["N", "8b", 0.16, 0.1733, 0.3794]}, "method": {"name": "r²SCAN supercell at one k-point, searched from several starting structures in PBEsol, corrected for its size, and set against HSE06's band edges", "program": "VASP 6.6.1, with our DFT code for the band edges and the permittivity, and pydefect 0.10.1 for the correction"}, "notes": ["The remaining notes are on the crystal's structure and ground state.", "The gap in r²SCAN is typically 20 to 30% too narrow, by our tests."], "caution": "Some of these results are doubtful; see the notes after them.", "values": {"host_band_gap_eV": 6.33, "stable_charges": [1, 0, -1, -3], "transition_levels": [{"charges": "+1/0", "above_valence_band_eV": 5.08, "below_conduction_band_eV": 1.25}, {"charges": "0/-1", "above_valence_band_eV": 5.14, "below_conduction_band_eV": 1.19}, {"charges": "-1/-3", "above_valence_band_eV": 5.87, "below_conduction_band_eV": 0.46}], "formation_energy_with_fermi_level_at_valence_band_top_eV": {"+1": -0.14, "0": 4.94, "-1": 10.08, "-2": 16.07, "-3": 21.81}, "formation_energy_with_fermi_level_in_mid_gap_eV": 3.02, "growth_for_these_energies": {"favours_the_defect": "most", "chemical_potentials_from_elements_at_0_K_eV": {"S": -0.48, "N": -1.03}, "in_equilibrium_with": ["N₂ gas at 1000 K and 1 bar", "elemental P", "solid BeS from the Materials Project"]}, "unpaired_electrons": {"+1": 0, "0": 1, "-1": 0, "-3": 0}, "capture_of_a_carrier": {"charge_before": 0, "captures": "hole", "zero_phonon_line_eV": 5.08, "relaxation_energy_eV": 1.8, "mean_phonon_energy_meV": 82, "huang_rhys_factor": 22.0, "classical_barrier_to_nonradiative_capture_eV": 1.5, "emission_peak_if_radiative_eV": 3.29, "emission_width_at_300_K_eV": 0.94}}, "structure": {"cell": {"a": 8.428, "b": 4.873, "c": 4.564}, "sites": [["Be", "8b", 0.1714, 0.1613, 0], ["P", "4a", 0, 0.3236, 0.484], ["N", "4a", 0, 0.3509, 0.8554], ["N", "8b", 0.16, 0.1733, 0.3794]], "relaxed_in": "r²SCAN", "starting_structure": "a calculated one, made by putting other elements into a structure from the Materials Project or the Crystallography Open Database and relaxing it with the learned potential PET-OMat"}, "ground_state": {"method": "r²SCAN", "program": "our DFT code", "energy_above_hull_meV_per_atom": 0, "magnetic_order": "none"}, "notes_on_the_results": {"notes": ["Charges from +1 to −3 were calculated, in a supercell of 96 atoms whose images lie 9.7 Å apart. There, at one mean-value k-point, away from Γ, VASP relaxed 20 defect structures with PBEsol, and then, with r²SCAN, the best at each charge that the defect held. A relaxation stops, often at its first step in the second functional, once it is predicted to gain under 4 meV more in the first or 8 meV in the second, and that gain is counted. One that runs out of steps may have up to 50 meV left. The size correction (after Kumagai and Oba) uses a static permittivity of 8.3 to 9.4 by axis. Of two sites it is on the one that is lowest at a charge of +1, by 0.78 eV in PBEsol. Its other charges were started only there, and on another site its levels may differ.", "Aligned by the mean electrostatic potential, HSE06's valence-band top lies 0.71 eV below r²SCAN's, and its conduction-band bottom 0.08 eV above r²SCAN's, whose gap is 5.53 eV with the supercell's settings. Unless it is said below, a deep level stays put while those edges move, so its depth changes by that edge's shift.", "The level (−1/−3) takes more than one electron at once (negative U), and there the charge −2 lies 0.12 eV higher.", "At a charge of +1, it has 3 Be at 1.98 to 2.03 Å and 1 P at 1.98 Å, where N had 1 P at 1.61 Å and 3 Be at 1.73 Å. At a charge of 0, with one unpaired electron and 38% of the atoms' spin on one P, it has 3 Be at 1.97 to 2.00 Å and 1 P at 2.12 Å, where N had 1 P at 1.61 Å and 3 Be at 1.73 Å. At a charge of −1, it has 3 Be at 1.96 Å and 1 P at 2.28 Å, where N had 1 P at 1.61 Å and 3 Be at 1.73 Å, and one P atom has moved 0.7 Å away from the defect's site. At a charge of −3, it has 3 Be at 1.98 to 2.02 Å and 1 P at 2.05 Å, where N had 1 P at 1.61 Å and 3 Be at 1.73 Å, and 2 N atoms have moved 0.8 to 0.9 Å off their sites.", "At a charge of 0 the defect can capture a hole from the valence-band top, which frees 5.08 eV. The atoms then move, by 2.0 amu^½ Å in mass-weighted distance, and give 1.80 eV to phonons, so the emission peaks at 3.29 eV. Of that relaxation, 0.21 eV is the correction for the cell's size, mostly for the ions' polarisation beyond it. The motion and its forces are only those within the cell. By the forces that set off that motion, the phonons' mean energy is 82 meV, and so the Huang–Rhys factor is 22. That makes the band 0.90 eV wide at half its height in the cold, and 0.94 eV at 300 K. The two states' parabolas cross 1.5 eV up, which is the classical barrier to capture without light. Any error in HSE06's gap passes into these energies. Stiff modes rule the phonons' mean energy, so the Huang–Rhys factor is a lower bound. In our tests in GaN, this method's emission peaks were 0.15 to 0.9 eV too low.", "N₂ is taken as no richer than at 1000 K and 1 bar, and all else is at 0 K. With the Fermi level less than 0.14 eV above the valence-band top its energy is below zero, so it would form until it had pushed the Fermi level back.", "The charge 0 is stable by only 0.03 eV, which is within this method's error, so it may not be stable at all. Only the nearest neighbours are listed, so longer bonds may be left out. HSE06 often makes so wide a gap too narrow, by a few tenths of an eV or, in the widest, by over 2 eV, so levels may lie further from one edge or both than is given, and one just inside the true gap may be missed. The edges' error also passes into the formation energies of charged states, and of those with a shallow or localised carrier."], "on_the_method": {"known_error": "Twenty donors' levels were 0.15 eV from measured ones on average, but the seven deeper than 0.1 eV were 0.4 off and the worst 1.4; formation energies were 0.5 eV off for Schottky and Frenkel pairs, nearly all in halides, and a like calculation of neutral oxygen vacancies was 0.8 eV off."}}, "run_times": {"this_property": ["Our DFT code, r²SCAN single point (12 atoms, 90 k-points): 3 s on 4 vCPUs (AMD EPYC 9R45).", "Our DFT code, HSE06 single point with band energies (12 atoms, 64 k-points, bands at 4 k-points): 15 s on 16 vCPUs (AMD EPYC).", "Our DFT code, r²SCAN single point with band energies (12 atoms, 216 k-points, bands at 4 k-points): 4 s on 4 vCPUs (AMD EPYC 9R45).", "Our DFT code, r²SCAN DFPT Γ-point phonons, permittivity and Born charges with their ground state (12 atoms, 90 k-points, further k-points of its own for the field's response): 14 s on 16 vCPUs (AMD EPYC).", "pydefect, finite-size charge corrections, 23 runs: 2 s each on 4 vCPUs (Intel Xeon), summing to 46 s.", "Its runs, timed or not, include those on the perfect crystal, and any on an element, but not those behind its hull of competing phases."]}}